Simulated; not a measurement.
{"material": "amorphous SiO₂/largely crystalline HfO₂ with an oxide layer of 50% La and 50% Y", "family": "dipole layers between amorphous silica and largely crystalline hafnia", "design": {"dopant": "Y", "codopant": "La", "share": 50}, "added_cations_1e14_per_cm2": {"La": 3.63, "Y": 3.63}, "method": "Learned potentials made this structure. NEP89 quenched the two films, and PET-MAD relaxed them, and then, with every mass set to 25 u, melted the middle of the stack at 5000 K, held it at 3200 K for 4.5 ps, cooled it to 1400 K in 9 ps and then to 100 K, and relaxed it. r²SCAN at 500 eV (PAW, Γ point, dipole correction) then relaxed it for up to 12 steps, towards 0.12 eV/Å. Atoms tagged 0 stayed where the potentials put them, and those tagged 2 moved as one body. The undoped stacks' and crystalline oxides' values were calculated beforehand in the DFT code, with the same PAW files. A threshold shift is the vacuum step of a blank, which is the same stack with a layer of HfO₂, less this stack's.", "check_against_measurements": "This method missed its check: for six elements, differences between mean shifts were 0.32 V off, where 0.25 was allowed and predicting no change gives 0.44. That supports a large change's direction, and not its size. The other quantities are unchecked. Measured with Y alone, in other stacks: −0.14 V for 0.1 nm of its oxide, and −0.22 V for 0.7 nm (Zheng et al., IEEE Transactions on Electron Devices, 2022).", "limits": "There is no silicon channel, gate metal or fixed charge, and the layer was put at the interface by hand. The potentials have no explicit long-range electrostatics. PET-MAD's energies favour large dipoles more than r²SCAN's do, so it probably exaggerates differences between layers. The slab's free faces can set its gap. The melt's height is fixed by an assumed volume for each oxide, which the added thickness mostly repeats.", "note": "This is one small glass. Its step scatters from glass to glass by 0.6 to 1.2 V, depending on the layer, so only the mean of many is a prediction. A state's shares are as the DFT code divides it among the atoms, and another division would give other shares.", "zero_of_the_shifts": "The blank only adds HfO₂ to HfO₂, which should shift nothing, yet its vacuum step lies 0.26 ± 0.05 V from that of the stack with no layer, for an unknown cause. So the zero of these shifts is unsure by about that much, and those from the blank were mostly more negative than the measured ones.", "threshold_shift_of_all_cells_V": {"mean": -0.47, "standard_error": 0.073, "cells": 127, "mean_from_the_stack_with_no_layer": -0.209}, "r2SCAN": {"vacuum_step_hafnia_less_silica_eV": -0.667, "slab_gap_eV": 4.298, "highest_filled_state_shares": {"O": 0.96, "Si": 0.0, "Hf": 0.04, "Y": 0.0, "La": 0.0}, "lowest_empty_state_shares": {"O": 0.42, "Si": 0.04, "Hf": 0.1, "Y": 0.04, "La": 0.41}, "threshold_shift_V": -0.977, "largest_force_left_eV_per_angstrom": 0.103, "dopants": {"La": {"effective_coordination_number": 5.6, "oxygen_bond_angstrom": 2.43, "share_of_its_oxygens_on_Si": 0.38, "share_of_its_oxygens_on_Hf": 0.67}, "Y": {"effective_coordination_number": 5.63, "oxygen_bond_angstrom": 2.286, "share_of_its_oxygens_on_Si": 0.3, "share_of_its_oxygens_on_Hf": 0.75}}, "Si_O_Si_bridges": 43, "oxygens_on_one_Si": 10, "O_O_bonds": 0}, "structure_from_the_learned_potentials": {"cell_angstrom": [10.5, 10.5, 29.0], "elements": "O O O O O O Si Si Si O O O Si O Si Si Si Si O O O O O Si O O O Si O O Si O O O Si O O O Si O O Si O O O O O Si Si O Si O O O O O Si O O Si O Si O Si Si Si O O Si O O O O Hf Hf O Hf Hf O O Hf O O O Hf O O O O O O O Hf O Hf O O O O O Hf Hf O O O Hf Hf Hf O Hf O Hf O O O Hf O Hf O O O O O Hf O O O O O Hf O O Hf O Hf O O O Hf O O Hf Hf O O O Y La O Y O O O La Y O Y O O O O La O La", "tags": "11001100000011010001100001110101101101101100000100001011100001010101011112222112122221212122212121222122211211112112121221211112221211111111221211111111111111111111", "positions_angstrom": [[1.142, 3.762, 10.791], [3.336, 5.338, 10.538], [2.245, 6.961, 5.846], [9.739, 0.756, 5.059], [1.016, 1.19, 11.129], [7.529, 10.074, 9.64], [4.377, 3.445, 6.627], [8.325, 4.834, 6.408], [2.793, 5.748, 6.774], [3.972, 4.904, 5.995], [1.731, 2.239, 8.698], [9.006, 8.667, 5.387], [3.154, 8.328, 11.918], [4.358, 9.271, 12.495], [6.05, 4.673, 8.636], [8.08, 0.063, 11.093], [5.438, 9.182, 6.464], [8.047, 7.608, 6.184], [8.058, 1.578, 6.83], [3.26, 2.686, 10.905], [3.641, 7.868, 10.388], [2.16, 9.079, 7.597], [0.265, 2.458, 6.636], [9.608, 6.411, 8.419], [4.755, 3.789, 8.188], [6.879, 3.766, 9.682], [2.435, 4.284, 12.958], [0.628, 10.092, 11.14], [3.973, 8.956, 5.788], [10.18, 5.654, 12.638], [6.451, 1.424, 6.708], [7.96, 1.693, 11.143], [5.443, 0.992, 13.314], [10.213, 9.863, 7.266], [8.97, 5.768, 11.565], [8.635, 4.104, 11.493], [1.187, 9.284, 5.189], [5.534, 6.058, 9.332], [5.429, 10.401, 12.138], [9.506, 5.06, 7.52], [9.355, 6.176, 10.011], [2.689, 4.175, 11.392], [5.422, 9.258, 8.107], [1.712, 4.614, 7.246], [3.032, 2.526, 6.514], [6.487, 8.022, 6.057], [5.645, 2.652, 5.996], [3.967, 6.493, 9.583], [9.346, 2.083, 5.97], [3.34, 6.514, 8.087], [2.411, 8.58, 6.061], [6.914, 4.845, 7.254], [2.961, 7.103, 12.878], [8.411, 7.38, 7.793], [0.614, 9.588, 9.642], [9.548, 10.039, 11.564], [1.797, 2.318, 10.275], [0.404, 7.352, 8.19], [8.251, 6.157, 5.471], [1.647, 2.975, 7.268], [6.047, 0.08, 5.904], [0.148, 1.261, 15.331], [5.942, 1.275, 8.241], [7.299, 3.218, 11.14], [10.173, 9.781, 5.645], [5.992, 10.413, 9.131], [8.738, 3.546, 5.486], [5.205, 0.214, 10.533], [0.667, 8.96, 8.21], [6.158, 3.366, 12.24], [1.763, 9.251, 11.9], [9.832, 1.035, 13.964], [2.334, 5.284, 16.164], [2.087, 4.508, 22.408], [9.084, 4.501, 22.414], [0.335, 0.366, 22.117], [0.34, 7.091, 23.51], [7.208, 8.389, 19.7], [5.573, 9.542, 20.302], [7.338, 5.617, 22.13], [8.944, 7.156, 17.27], [7.338, 0.368, 22.124], [5.59, 5.947, 23.941], [0.32, 3.088, 21.926], [3.836, 1.838, 23.509], [3.808, 4.169, 18.162], [2.085, 0.698, 23.927], [2.168, 6.942, 19.803], [5.584, 3.136, 23.894], [9.036, 4.253, 20.322], [2.095, 8.391, 23.873], [3.854, 8.34, 21.921], [0.332, 1.839, 23.509], [0.74, 1.414, 19.303], [3.845, 7.093, 23.509], [3.073, 8.562, 15.937], [9.091, 8.388, 23.887], [9.291, 9.718, 20.284], [2.091, 5.951, 23.933], [2.079, 3.138, 23.876], [5.591, 9.753, 22.405], [0.219, 3.256, 19.739], [9.087, 0.693, 23.934], [3.84, 0.368, 22.115], [5.595, 8.389, 23.884], [7.266, 3.172, 19.817], [2.41, 9.985, 17.127], [5.59, 4.502, 22.417], [7.69, 9.86, 18.248], [3.887, 8.215, 19.825], [5.938, 9.531, 15.91], [4.91, 7.97, 16.48], [5.582, 0.693, 23.932], [8.984, 7.402, 19.371], [1.966, 4.205, 20.226], [7.334, 1.839, 23.516], [5.893, 1.8, 19.328], [9.086, 9.752, 22.407], [0.801, 3.93, 17.932], [9.093, 5.946, 23.938], [3.844, 3.089, 21.928], [7.517, 3.992, 14.513], [3.842, 5.615, 22.124], [2.055, 5.567, 18.178], [6.747, 1.714, 15.824], [3.479, 1.266, 17.46], [5.576, 4.308, 20.305], [9.078, 3.136, 23.892], [7.332, 3.086, 21.931], [2.089, 9.757, 22.401], [3.977, 6.774, 18.002], [0.337, 5.614, 22.124], [5.475, 5.499, 18.66], [2.179, 9.437, 20.247], [0.513, 8.131, 19.709], [8.768, 2.183, 18.8], [8.534, 8.117, 15.544], [4.198, 9.354, 18.108], [9.597, 0.334, 18.631], [0.598, 9.462, 18.052], [0.334, 8.338, 21.924], [7.343, 7.093, 23.516], [5.913, 2.769, 14.193], [7.344, 8.337, 21.926], [8.822, 5.563, 16.226], [0.454, 2.89, 15.33], [2.602, 3.061, 16.321], [3.649, 2.385, 19.717], [1.606, 0.642, 15.653], [3.439, 5.722, 14.394], [6.772, 7.201, 17.792], [7.054, 9.925, 12.228], [9.577, 0.858, 16.513], [8.582, 3.339, 16.559], [7.565, 6.215, 14.418], [5.426, 6.59, 15.096], [5.796, 0.497, 17.598], [7.017, 4.293, 18.127], [5.614, 7.0, 20.037], [4.286, 3.56, 14.926], [7.759, 6.532, 12.276], [10.499, 3.474, 12.994], [0.428, 6.84, 17.922], [7.839, 10.179, 14.797]]}, "structure_after_r2SCAN": {"cell_angstrom": [10.5, 10.5, 29.0], "elements": "O O O O O O Si Si Si O O O Si O Si Si Si Si O O O O O Si O O O Si O O Si O O O Si O O O Si O O Si O O O O O Si Si O Si O O O O O Si O O Si O Si O Si Si Si O O Si O O O O Hf Hf O Hf Hf O O Hf O O O Hf O O O O O O O Hf O Hf O O O O O Hf Hf O O O Hf Hf Hf O Hf O Hf O O O Hf O Hf O O O O O Hf O O O O O Hf O O Hf O Hf O O O Hf O O Hf Hf O O O Y La O Y O O O La Y O Y O O O O La O La", "tags": "11001100000011010001100001110101101101101100000100001011100001010101011112222112122221212122212121222122211211112112121221211112221211111111221211111111111111111111", "positions_angstrom": [[1.205, 3.783, 10.785], [3.412, 5.323, 10.525], [2.245, 6.961, 5.846], [9.739, 0.756, 5.059], [1.033, 1.183, 11.083], [7.553, 10.065, 9.603], [4.377, 3.445, 6.627], [8.325, 4.834, 6.408], [2.793, 5.748, 6.774], [3.972, 4.904, 5.995], [1.731, 2.239, 8.698], [9.006, 8.667, 5.387], [3.192, 8.344, 11.904], [4.404, 9.273, 12.486], [6.05, 4.673, 8.636], [8.108, 0.052, 11.053], [5.438, 9.182, 6.464], [8.047, 7.608, 6.184], [8.058, 1.578, 6.83], [3.299, 2.662, 10.866], [3.663, 7.881, 10.366], [2.16, 9.079, 7.597], [0.265, 2.458, 6.636], [9.608, 6.411, 8.419], [4.755, 3.789, 8.188], [6.929, 3.741, 9.607], [2.54, 4.274, 12.937], [0.649, 10.095, 11.144], [3.973, 8.956, 5.788], [9.948, 5.797, 12.722], [6.451, 1.424, 6.708], [8.041, 1.685, 11.08], [5.456, 1.062, 13.238], [10.213, 9.863, 7.266], [8.87, 5.79, 11.491], [8.728, 4.112, 11.352], [1.187, 9.284, 5.189], [5.56, 6.068, 9.312], [5.466, 10.415, 12.135], [9.506, 5.06, 7.52], [9.392, 6.22, 10.003], [2.771, 4.154, 11.371], [5.422, 9.258, 8.107], [1.712, 4.614, 7.246], [3.032, 2.526, 6.514], [6.487, 8.022, 6.057], [5.645, 2.652, 5.996], [3.995, 6.504, 9.573], [9.346, 2.083, 5.97], [3.34, 6.514, 8.087], [2.411, 8.58, 6.061], [6.914, 4.845, 7.254], [3.006, 7.101, 12.838], [8.411, 7.38, 7.793], [0.605, 9.571, 9.648], [9.561, 10.015, 11.566], [1.819, 2.319, 10.271], [0.404, 7.352, 8.19], [8.251, 6.157, 5.471], [1.647, 2.975, 7.268], [6.047, 0.08, 5.904], [0.548, 1.332, 15.158], [5.942, 1.275, 8.241], [7.398, 3.209, 11.05], [10.173, 9.781, 5.645], [6.005, 10.408, 9.124], [8.738, 3.546, 5.486], [5.233, 0.207, 10.524], [0.667, 8.96, 8.21], [6.274, 3.388, 12.152], [1.802, 9.266, 11.889], [10.293, 1.067, 13.766], [2.77, 5.378, 15.996], [2.577, 4.639, 22.168], [9.574, 4.633, 22.174], [0.825, 0.498, 21.877], [0.831, 7.222, 23.27], [7.672, 8.459, 19.474], [6.065, 9.662, 20.037], [7.828, 5.748, 21.89], [9.418, 7.159, 17.073], [7.828, 0.499, 21.884], [6.08, 6.079, 23.701], [0.81, 3.219, 21.686], [4.327, 1.97, 23.27], [4.316, 4.304, 17.942], [2.575, 0.83, 23.687], [2.64, 7.049, 19.624], [6.074, 3.267, 23.654], [9.539, 4.36, 20.072], [2.586, 8.522, 23.633], [4.344, 8.472, 21.681], [0.822, 1.971, 23.269], [1.221, 1.465, 19.015], [4.335, 7.225, 23.269], [3.405, 8.777, 15.768], [9.581, 8.52, 23.647], [9.76, 9.817, 20.062], [2.581, 6.083, 23.693], [2.569, 3.269, 23.636], [6.081, 9.884, 22.165], [0.699, 3.307, 19.504], [9.577, 0.824, 23.694], [4.33, 0.499, 21.875], [6.085, 8.521, 23.644], [7.757, 3.292, 19.602], [2.816, 10.14, 17.055], [6.08, 4.634, 22.177], [8.156, 9.918, 18.0], [4.346, 8.307, 19.61], [6.359, 9.549, 15.709], [5.194, 8.076, 16.228], [6.072, 0.824, 23.692], [9.455, 7.481, 19.18], [2.433, 4.329, 19.991], [7.824, 1.971, 23.276], [6.417, 1.908, 19.087], [9.576, 9.884, 22.167], [1.35, 3.96, 17.724], [9.584, 6.077, 23.698], [4.335, 3.22, 21.688], [7.896, 3.961, 14.289], [4.332, 5.746, 21.885], [2.544, 5.648, 18.025], [7.134, 1.709, 15.646], [3.936, 1.38, 17.305], [6.072, 4.43, 20.07], [9.568, 3.268, 23.652], [7.823, 3.217, 21.691], [2.579, 9.888, 22.161], [4.419, 6.892, 17.811], [0.827, 5.745, 21.884], [5.966, 5.628, 18.423], [2.658, 9.56, 19.956], [0.958, 8.202, 19.499], [9.26, 2.268, 18.61], [8.981, 8.112, 15.35], [4.633, 9.439, 17.894], [10.04, 0.394, 18.406], [0.98, 9.489, 17.823], [0.825, 8.47, 21.684], [7.833, 7.224, 23.276], [6.203, 2.749, 14.088], [7.834, 8.469, 21.686], [9.263, 5.567, 16.027], [0.738, 2.972, 15.194], [2.933, 3.122, 16.17], [4.192, 2.561, 19.48], [2.02, 0.824, 15.572], [3.813, 5.704, 14.212], [7.27, 7.241, 17.612], [7.093, 9.948, 12.206], [9.954, 0.871, 16.292], [8.916, 3.339, 16.368], [7.934, 6.232, 14.264], [5.759, 6.639, 14.934], [6.233, 0.514, 17.447], [7.481, 4.384, 17.904], [6.071, 7.102, 19.836], [4.642, 3.618, 14.803], [7.585, 6.497, 12.095], [10.551, 3.617, 12.995], [0.887, 6.862, 17.757], [8.299, 10.156, 14.679]]}, "run_times": ["melt and quench of 2 cells with the learned potential PET-MAD, 64 runs (164 atoms): 2,555 to 6,030 s each on 4 vCPUs (AMD EPYC, Intel Xeon).", "r²SCAN relaxation, 128 runs (164 atoms): 91 to 1,056 s each on 16 vCPUs (AMD EPYC, Intel Xeon).", "HSE06 single point, 4 runs (164 atoms): 394 to 1,043 s each on 16 vCPUs (AMD EPYC, Intel Xeon)."]}